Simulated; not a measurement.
{"molecule": "SrH", "what": "The cross section and rate for the ionisation of strontium monohydride by electrons, with its polarisability, in the gas", "formula": "HSr", "about": "Each species is calculated as one molecule in vacuum, in its lowest form found. Molecules are chosen to fill series, and some have never been made.", "series": ["The ions of MH, in the gas", "The ions of SrX, in the gas"], "method": {"structure": "The lowest form found of the neutral, a doublet, from starts that the learned potential OrbMol-v2 proposed. It was relaxed in ωB97X-D3(BJ), in PySCF.", "cross_section": "The binary-encounter-Bethe (BEB) model of Kim and Rudd (Phys. Rev. A 50, 3954), a formula with no fitted constant, on the binding and kinetic energies of Hartree–Fock orbitals from PySCF 2.15.1. Those are in def2-TZVP. The level with the largest share (93%) of the orbital that ωB97X-D3(BJ)'s ion lacks is moved to ωB97M-V's vertical ionisation energy, as is any that lies above that, and the others keep Hartree–Fock's energies, which are often too deep. The rates depend strongly on those levels, so they're rougher than the peak. It's the total over all the ions that a collision gives, but leaves out excitation followed by autoionisation. Orbitals of like energies are listed together. Atoms beyond Ne have that basis uncontracted, and SBKJC core potentials, after Huo and Kim (Chem. Phys. Lett. 319, 576). Ionisation from those cores is left out.", "on_G₀W₀'s_levels": "The same sum, on ωB97X-D3(BJ)'s orbitals in that basis, with their binding energies from PySCF's G₀W₀ (density-fitted, by analytic continuation), and with no level moved. Each estimates a band of the photoelectron spectrum, without spin–orbit coupling, though beyond about 20 eV a real band often breaks up into satellites. Levels that DFT puts deeper than 40 eV only keep DFT's energies, and are marked so. A level's make-up is Löwdin's, in the free atoms' orbitals. Each spin has levels of its own, which only roughly stand for the ion's multiplets.", "dipole_and_polarisability": "ωB97M-V without its VV10 term, in PySCF, with all electrons in x2c-TZVPPall and diffuse functions. The polarisability is the electronic part alone, from the dipole in small static fields."}, "checks_against_measurements": ["On 13 measured peak cross sections of main-group molecules (etchants, CO2 and halides of Si, Ga, Ge and Sn), BEB on Hartree–Fock's levels is off by a mean of 1.54 Å² (20.6%), and it misses the limits that were set beforehand (20% in values, 50% in their differences, and 85% of those with the right sign). Its mean signed error is -9.8%, and its largest is 3.71 Å². Its differences between related molecules are 38% off, and 10 of the 11 that are clearly not zero have the right sign. On those 13, BEB on G₀W₀'s levels is off by 22.7%, and misses the limits too. On 7 more (alcohols, oxides of nitrogen and C2H2), which are too few to judge, the two are off by 12.5% and 20.6%, or 16.1% and 19.5% with a rough value for SiMe4.", "The rates, and the cross sections away from the peak, aren't checked.", "On 240 measured photoelectron bands up to 20 eV, of 50 small closed-shell molecules with no metal (matched in order), G₀W₀ is off by a mean of 0.24 eV (1.6%) and at most 1.0 eV, which passes the limit of 3% that was set beforehand. On 58 measured first bands of closed shells, many with heavy atoms, G₀W₀ is off by a mean of 0.15 eV (1.3%) and at most 0.5 eV, which passes the limit of 3% that was set beforehand. Radicals' aren't checked.", "On 16 measured polarisabilities (of hydrides, halides, three metallocenes and OsO4), ωB97M-V is off by a mean of 0.31 Å³ (3.6%), which passes the limit of 6% that was set beforehand, as do its trends. It had no case like this one, so this counts as unchecked."], "vertical_ionisation_energy_eV": {"ωB97M-V": 5.22, "PBE0-D3(BJ)": 5.34, "r²SCAN-D4": 5.28, "B2GP-PLYP-D3(BJ)": 5.32, "CCSD(T)": 5.3}, "Hartree–Fock_orbitals_[binding_eV,kinetic_eV,electrons]": [[5.3, 3.1, 1, "moved to the ionisation energy"], [8.3, 9.1, 1], [8.9, 9.6, 1]], "BEB_cross_section_Å²": {"8 eV": 2.32, "10 eV": 3.86, "12 eV": 5.16, "15 eV": 6.43, "20 eV": 7.45, "30 eV": 7.81, "50 eV": 7.04, "70 eV": 6.15, "100 eV": 5.12, "200 eV": 3.29, "500 eV": 1.65, "1000 eV": 0.942}, "its_peak": {"eV": 28, "Å²": 7.83}, "BEB_rate_coefficient_for_Maxwellian_electrons_m³_per_s": {"kT = 2 eV": {"value": 5.1e-15, "with_the_methods'_highest_and_lowest_ionisation_energies": [4.6e-15, 5.1e-15]}, "kT = 3 eV": {"value": 1.6e-14, "with_the_methods'_highest_and_lowest_ionisation_energies": [1.5e-14, 1.6e-14]}, "kT = 5 eV": {"value": 4.7e-14, "with_the_methods'_highest_and_lowest_ionisation_energies": [4.4e-14, 4.7e-14]}, "kT = 10 eV": {"value": 1.1e-13, "with_the_methods'_highest_and_lowest_ionisation_energies": [1.1e-13, 1.1e-13]}}, "on_G₀W₀'s_levels": {"G₀W₀_levels_[binding_eV,kinetic_eV,electrons,make-up]": [[5.5, 3.5, 1, "69% Sr 5s"], [7.9, 9.4, 1, "80% H 1s"], [8.3, 9.6, 1, "77% H 1s"]], "BEB_cross_section_Å²": {"8 eV": 1.83, "10 eV": 3.55, "12 eV": 4.9, "15 eV": 6.22, "20 eV": 7.3, "30 eV": 7.74, "50 eV": 7.03, "70 eV": 6.16, "100 eV": 5.13, "200 eV": 3.31, "500 eV": 1.67, "1000 eV": 0.949}, "its_peak": {"eV": 29, "Å²": 7.75}, "BEB_rate_coefficient_for_Maxwellian_electrons_m³_per_s": {"kT = 2 eV": 4.3e-15, "kT = 3 eV": 1.5e-14, "kT = 5 eV": 4.4e-14, "kT = 10 eV": 1.1e-13}, "agreement": "Its first level, at 5.50 eV, is 5% above ωB97M-V's vertical ionisation energy. Its peak is 1% below that on Hartree–Fock's levels, and its rate at kT = 3 eV is 11% below theirs."}, "in_ωB97M-V": {"dipole_moment_D": 3.15, "mean_polarisability_Å³": 24.3}, "atoms_in_ωB97X-D3(BJ)_Å": "Sr 0.000 0.000 0.000; H -1.779 0.573 1.069", "run_times": ["ωB97X-D3(BJ) relaxations of a neutral species, with its vibrations, and its single points in four functionals and with spin–orbit coupling, and its ions at that structure, its Hartree–Fock orbitals and its dipole in small fields, in PySCF (2 atoms): 53 s on 4 vCPUs (AMD EPYC).", "ωB97X-D3(BJ) single points of a neutral and its cation, with the neutral's Hartree–Fock orbitals and G0W0 levels, in PySCF (2 atoms): 8 s on 4 vCPUs (AMD EPYC)."]}